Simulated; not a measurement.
{"formula": "Zn2GaTe4", "space_group": "I-42m", "property": "plasma frequency and Fermi velocity", "method": {"name": "r²SCAN+rVV10", "program": "The DFT code and BoltzTraP2 26.3.1", "known_error": "In our tests on 28 metals, its plasma frequencies missed the measured ones by 13% in the median and were mostly too high, most of all in the magnets Fe and FeSn, at 1.7 and 2.6 times the measured."}, "notes": ["BoltzTraP2 interpolated the bands from 105 irreducible k-points. The sums over the Fermi surface are at 300 K, without spin–orbit coupling. The plasma frequency is Drude's, unscreened. All electrons are taken to have one mean free path λ, which isn't calculated. Correlations that make electrons heavier are left out."], "structure": {"cell": {"a": 5.936, "c": 11.623}, "sites": [["Zn", "4d", 0, 0.5, 0.25], ["Ga", "2a", 0, 0, 0], ["Te", "8i", 0.231, 0.231, 0.3838]], "relaxed_in": "r²SCAN+rVV10", "starting_structure": "a calculated one from the Alexandria database"}, "values": {"plasma_frequency_eV": 3.05, "rms_fermi_velocity_1e5_m_per_s": 4.45, "resistivity_times_mean_free_path_1e-16_ohm_m2": 25.1, "lowest_plasma_frequency_eV": 2.97, "highest_plasma_frequency_eV": 3.21, "resistivity_times_mean_free_path_along_best_axis_1e-16_ohm_m2": 24.0, "resistivity_times_mean_free_path_along_worst_axis_1e-16_ohm_m2": 25.6}, "ground_state": {"method": "r²SCAN+rVV10", "program": "dft", "energy_above_hull_meV_per_atom": 90, "magnetic_order": "none"}, "notes_on_the_results": {"notes": ["The plasma frequency is 2.97 eV in the ab plane and 3.21 along c, with a root mean square of 3.05. On their own k-mesh, these sums have 0.53 states per eV and atom at the Fermi level.", "The resistivity times λ is 25.6 × 10⁻¹⁶ Ω m² in the ab plane and 24.0 along c, with a harmonic mean of 25.1."]}, "run_times": {"this_property": ["r²SCAN+rVV10 single point with band energies (7 atoms, 245 k-points, bands at 46 k-points): 35 s on 4 vCPUs (Intel Xeon).", "r²SCAN+rVV10 single point with band energies, 2 runs (7 atoms, 245 k-points): 16 s (bands at 105 k-points) and 19 s (bands at 320 k-points) on 16 vCPUs.", "BoltzTraP2, band interpolation and Boltzmann transport, 2 runs (7 atoms, 3 bands): 4 s (46 irreducible k-points) and 4 s (105 irreducible k-points) on 4 vCPUs (AMD EPYC).", "Together these used 12 vCPU-minutes."]}}